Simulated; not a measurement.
{"material": "amorphous SiO₂/largely crystalline HfO₂ with an oxide layer of 75% Ca and 25% La", "family": "dipole layers between amorphous silica and largely crystalline hafnia", "design": {"dopant": "La", "codopant": "Ca", "share": 75}, "added_cations_1e14_per_cm2": {"Ca": 5.44, "La": 1.81}, "method": "Learned potentials made this structure. NEP89 quenched the two films, and PET-MAD relaxed them, and then, with every mass set to 25 u, melted the middle of the stack at 5000 K, held it at 3200 K for 4.5 ps, cooled it to 1400 K in 9 ps and then to 100 K, and relaxed it. r²SCAN at 500 eV (PAW, Γ point, dipole correction) then relaxed it for up to 12 steps, towards 0.12 eV/Å. Atoms tagged 0 stayed where the potentials put them, and those tagged 2 moved as one body. The undoped stacks' and crystalline oxides' values were calculated beforehand in the DFT code, with the same PAW files. A threshold shift is the vacuum step of a blank, which is the same stack with a layer of HfO₂, less this stack's.", "check_against_measurements": "This method missed its check: for six elements, differences between mean shifts were 0.32 V off, where 0.25 was allowed and predicting no change gives 0.44. That supports a large change's direction, and not its size. The other quantities are unchecked. No measured shift was compared for Ca.", "limits": "There is no silicon channel, gate metal or fixed charge, and the layer was put at the interface by hand. The potentials have no explicit long-range electrostatics. PET-MAD's energies favour large dipoles more than r²SCAN's do, so it probably exaggerates differences between layers. The slab's free faces can set its gap. The melt's height is fixed by an assumed volume for each oxide, which the added thickness mostly repeats.", "note": "This is one small glass. Its step scatters from glass to glass by 0.6 to 1.2 V, depending on the layer, so only the mean of many is a prediction. A state's shares are as the DFT code divides it among the atoms, and another division would give other shares.", "zero_of_the_shifts": "The blank only adds HfO₂ to HfO₂, which should shift nothing, yet its vacuum step lies 0.26 ± 0.05 V from that of the stack with no layer, for an unknown cause. So the zero of these shifts is unsure by about that much, and those from the blank were mostly more negative than the measured ones.", "threshold_shift_of_all_cells_V": {"mean": -0.811, "standard_error": 0.077, "cells": 128, "mean_from_the_stack_with_no_layer": -0.547}, "r2SCAN": {"vacuum_step_hafnia_less_silica_eV": -0.931, "slab_gap_eV": 4.33, "highest_filled_state_shares": {"Si": 0.01, "O": 0.95, "Hf": 0.03, "Ca": 0.01, "La": 0.0}, "lowest_empty_state_shares": {"Si": 0.0, "O": 0.39, "Hf": 0.61, "Ca": 0.0, "La": 0.0}, "threshold_shift_V": -0.762, "largest_force_left_eV_per_angstrom": 0.683, "dopants": {"Ca": {"effective_coordination_number": 4.62, "oxygen_bond_angstrom": 2.325, "share_of_its_oxygens_on_Si": 0.58, "share_of_its_oxygens_on_Hf": 0.5}, "La": {"effective_coordination_number": 5.8, "oxygen_bond_angstrom": 2.425, "share_of_its_oxygens_on_Si": 0.69, "share_of_its_oxygens_on_Hf": 0.46}}, "Si_O_Si_bridges": 39, "oxygens_on_one_Si": 18, "O_O_bonds": 0}, "structure_from_the_learned_potentials": {"cell_angstrom": [10.5, 10.5, 29.0], "elements": "Si O O O O O Si O O O O O Si Si O Si O O O Si O O O Si O Si Si Si O O Si Si O Si Si Si O O O Si Si O Si O O Si O O O O O Si O Si O O O O Si O Si O Si O O O O O O O O O O O O O O O Hf Hf O O O O O Hf Hf Hf Hf O O O O O O O Hf O Hf Hf O Hf O Hf Hf O O O O O Hf O O O O O O Hf O O O Hf O O Hf Hf O Hf O O Hf O Hf Hf O Hf O O O O O O Hf Hf O Ca La O Ca La O O Ca O Ca O O Ca O O Ca", "tags": "11011111001111111000010010000111011000100000100000101010101000101110011111122212122121211121221121222221222111211212211212111112221221221112221111111111111111111", "positions_angstrom": [[9.886, 1.859, 15.213], [5.056, 3.814, 15.355], [5.498, 1.942, 7.844], [6.005, 6.934, 11.174], [7.636, 2.236, 12.963], [3.706, 7.546, 10.028], [2.448, 6.713, 9.499], [4.131, 2.993, 17.768], [8.62, 5.064, 6.744], [3.021, 6.167, 8.05], [3.364, 0.935, 12.424], [7.454, 4.817, 11.817], [5.095, 8.129, 10.567], [7.095, 0.746, 12.765], [8.426, 10.365, 12.31], [9.431, 7.08, 12.944], [8.576, 7.23, 11.587], [2.45, 4.68, 5.841], [6.457, 4.384, 8.073], [3.416, 8.642, 6.305], [3.221, 0.674, 7.484], [7.978, 5.87, 9.423], [1.993, 8.897, 7.101], [6.089, 3.212, 7.021], [9.557, 0.288, 14.679], [8.752, 9.887, 7.366], [2.376, 6.126, 6.535], [6.188, 8.374, 7.856], [5.011, 3.895, 6.018], [3.957, 1.333, 9.923], [1.745, 5.81, 12.301], [4.468, 0.578, 11.34], [9.232, 0.253, 6.066], [7.471, 6.183, 10.988], [7.418, 7.183, 15.339], [0.744, 7.982, 7.627], [3.233, 3.182, 7.836], [9.786, 8.64, 7.538], [1.119, 7.606, 9.158], [7.53, 5.58, 7.86], [8.826, 3.444, 6.645], [0.48, 1.343, 7.684], [0.002, 1.269, 6.124], [3.533, 9.895, 5.274], [1.954, 5.703, 10.654], [3.462, 3.5, 6.237], [7.404, 2.807, 6.174], [4.726, 8.61, 7.238], [8.807, 0.345, 8.685], [3.287, 2.171, 5.33], [0.712, 0.049, 12.634], [3.953, 1.818, 8.385], [8.527, 2.534, 15.7], [2.821, 0.724, 5.877], [2.115, 4.332, 12.839], [9.991, 2.781, 5.717], [6.058, 0.998, 11.466], [9.069, 2.975, 8.187], [9.78, 10.117, 13.174], [6.768, 6.92, 7.438], [9.789, 1.638, 8.744], [0.836, 6.633, 6.697], [4.613, 2.515, 16.23], [7.237, 9.408, 7.192], [4.582, 9.41, 11.44], [10.118, 2.017, 10.264], [8.436, 6.634, 14.168], [3.229, 7.18, 5.624], [1.272, 0.677, 5.363], [9.986, 8.512, 13.471], [5.933, 7.636, 14.903], [6.069, 8.719, 9.41], [2.617, 5.531, 16.375], [8.888, 5.463, 20.049], [8.997, 1.934, 20.033], [10.062, 5.357, 23.676], [2.005, 5.363, 23.716], [7.573, 3.615, 21.908], [2.078, 1.656, 17.816], [0.857, 0.107, 23.296], [9.186, 8.828, 20.068], [10.099, 3.606, 21.719], [2.006, 8.856, 23.716], [9.118, 7.204, 18.025], [4.806, 5.369, 23.657], [10.078, 0.254, 19.575], [3.437, 8.862, 22.181], [10.447, 3.566, 19.543], [2.418, 5.59, 18.356], [3.65, 8.856, 20.034], [4.808, 1.868, 23.659], [1.508, 8.793, 15.773], [10.099, 7.109, 21.72], [4.848, 7.114, 21.699], [1.398, 7.388, 18.442], [3.897, 7.227, 17.887], [8.69, 5.364, 22.204], [6.524, 4.091, 18.519], [8.689, 1.865, 22.203], [0.857, 7.109, 23.298], [7.575, 7.116, 21.908], [6.098, 0.117, 23.291], [4.806, 8.866, 23.655], [2.602, 8.876, 17.403], [0.858, 3.608, 23.298], [2.319, 0.109, 21.898], [4.847, 3.612, 21.703], [3.479, 0.159, 17.999], [0.994, 10.09, 18.199], [3.936, 5.352, 19.839], [6.099, 3.616, 23.291], [9.287, 3.887, 17.98], [0.969, 5.339, 19.866], [7.246, 5.366, 23.72], [1.587, 3.691, 18.067], [2.321, 3.612, 21.901], [10.062, 8.865, 23.675], [5.831, 9.779, 15.741], [6.16, 1.62, 19.469], [2.008, 1.858, 23.715], [7.814, 8.548, 16.185], [6.099, 7.116, 23.288], [6.279, 8.939, 20.067], [0.14, 2.646, 14.014], [4.952, 7.327, 19.638], [7.95, 5.371, 18.126], [0.949, 1.777, 19.532], [3.438, 1.861, 22.184], [7.249, 1.868, 23.726], [7.571, 0.118, 21.909], [5.034, 3.262, 19.575], [7.246, 8.868, 23.721], [3.437, 5.364, 22.183], [4.91, 0.054, 19.516], [2.318, 7.112, 21.896], [8.689, 8.867, 22.202], [5.98, 9.704, 17.778], [2.526, 7.065, 12.935], [3.659, 1.794, 20.09], [4.846, 0.115, 21.702], [10.066, 1.858, 23.672], [10.097, 0.105, 21.716], [10.297, 7.005, 19.644], [7.611, 8.723, 18.528], [3.966, 9.278, 15.709], [1.281, 2.12, 11.99], [1.878, 3.838, 15.092], [7.284, 5.772, 16.172], [7.294, 3.902, 14.345], [2.566, 9.228, 13.709], [0.131, 6.025, 12.718], [3.105, 1.982, 15.81], [7.695, 2.04, 17.808], [6.326, 10.458, 13.92], [7.981, 2.924, 10.865], [8.727, 10.435, 18.083], [5.741, 1.358, 16.254], [4.786, 6.028, 16.049], [6.578, 6.887, 18.571], [0.491, 1.669, 16.44], [10.02, 9.373, 16.443]]}, "structure_after_r2SCAN": {"cell_angstrom": [10.5, 10.5, 29.0], "elements": "Si O O O O O Si O O O O O Si Si O Si O O O Si O O O Si O Si Si Si O O Si Si O Si Si Si O O O Si Si O Si O O Si O O O O O Si O Si O O O O Si O Si O Si O O O O O O O O O O O O O O O Hf Hf O O O O O Hf Hf Hf Hf O O O O O O O Hf O Hf Hf O Hf O Hf Hf O O O O O Hf O O O O O O Hf O O O Hf O O Hf Hf O Hf O O Hf O Hf Hf O Hf O O O O O O Hf Hf O Ca La O Ca La O O Ca O Ca O O Ca O O Ca", "tags": "11011111001111111000010010000111011000100000100000101010101000101110011111122212122121211121221121222221222111211212211212111112221221221112221111111111111111111", "positions_angstrom": [[9.827, 1.863, 14.722], [4.908, 4.19, 14.698], [5.498, 1.942, 7.844], [5.978, 6.935, 11.117], [7.674, 2.371, 12.434], [3.694, 7.609, 9.989], [2.47, 6.726, 9.472], [4.209, 3.226, 17.131], [8.62, 5.064, 6.744], [3.021, 6.167, 8.05], [3.719, 1.113, 12.456], [7.647, 5.099, 11.976], [5.085, 8.161, 10.55], [7.322, 0.838, 12.213], [8.707, 10.568, 11.742], [9.655, 7.379, 12.576], [8.611, 7.44, 11.342], [2.45, 4.68, 5.841], [6.457, 4.384, 8.073], [3.416, 8.642, 6.305], [3.221, 0.674, 7.484], [7.99, 5.807, 9.443], [1.993, 8.897, 7.101], [6.089, 3.212, 7.021], [9.724, 0.294, 14.144], [8.752, 9.887, 7.366], [2.376, 6.126, 6.535], [6.188, 8.374, 7.856], [5.011, 3.895, 6.018], [3.876, 1.371, 9.921], [1.872, 5.872, 12.232], [4.615, 0.638, 11.234], [9.232, 0.253, 6.066], [7.494, 6.323, 10.977], [7.434, 7.413, 14.806], [0.744, 7.982, 7.627], [3.233, 3.182, 7.836], [9.786, 8.64, 7.538], [1.117, 7.593, 9.163], [7.53, 5.58, 7.86], [8.826, 3.444, 6.645], [0.48, 1.343, 7.684], [0.002, 1.269, 6.124], [3.533, 9.895, 5.274], [2.07, 5.644, 10.597], [3.462, 3.5, 6.237], [7.404, 2.807, 6.174], [4.726, 8.61, 7.238], [8.807, 0.345, 8.685], [3.287, 2.171, 5.33], [1.006, 0.393, 12.209], [3.953, 1.818, 8.385], [8.409, 2.415, 15.214], [2.821, 0.724, 5.877], [2.159, 4.462, 12.901], [9.991, 2.781, 5.717], [6.199, 0.89, 10.998], [9.069, 2.975, 8.187], [10.064, 10.351, 12.584], [6.768, 6.92, 7.438], [9.789, 1.638, 8.744], [0.836, 6.633, 6.697], [4.4, 2.892, 15.501], [7.237, 9.408, 7.192], [4.55, 9.459, 11.38], [10.331, 2.103, 10.17], [8.863, 7.337, 13.984], [3.229, 7.18, 5.624], [1.272, 0.677, 5.363], [10.479, 8.758, 12.646], [6.043, 7.727, 14.111], [6.074, 8.724, 9.402], [2.378, 5.863, 15.798], [8.988, 5.653, 19.393], [9.072, 2.184, 19.366], [10.144, 5.587, 23.032], [2.087, 5.593, 23.072], [7.655, 3.845, 21.264], [2.16, 1.866, 17.259], [0.939, 0.337, 22.652], [9.233, 9.05, 19.442], [10.182, 3.836, 21.075], [2.088, 9.086, 23.072], [9.221, 7.445, 17.37], [4.889, 5.599, 23.014], [10.192, 0.481, 18.941], [3.52, 9.092, 21.537], [10.518, 3.835, 18.907], [2.51, 5.858, 17.754], [3.707, 9.094, 19.345], [4.89, 2.098, 23.015], [1.592, 9.029, 15.275], [10.181, 7.339, 21.076], [4.93, 7.344, 21.055], [1.483, 7.657, 17.893], [3.982, 7.399, 17.247], [8.772, 5.594, 21.56], [6.658, 4.278, 17.926], [8.772, 2.095, 21.559], [0.94, 7.339, 22.654], [7.657, 7.346, 21.264], [6.18, 0.347, 22.647], [4.889, 9.096, 23.011], [2.717, 9.093, 16.883], [0.941, 3.838, 22.654], [2.401, 0.339, 21.254], [4.929, 3.842, 21.059], [3.603, 0.414, 17.318], [1.144, 10.334, 17.656], [4.034, 5.576, 19.237], [6.182, 3.846, 22.647], [9.475, 4.222, 17.22], [1.062, 5.592, 19.252], [7.329, 5.596, 23.076], [1.67, 3.931, 17.509], [2.404, 3.842, 21.257], [10.144, 9.095, 23.031], [5.885, 10.143, 15.174], [6.218, 1.909, 19.0], [2.091, 2.088, 23.072], [7.604, 8.76, 15.784], [6.182, 7.346, 22.644], [6.283, 9.193, 19.395], [-0.037, 2.783, 13.534], [5.023, 7.536, 18.991], [8.005, 5.607, 17.469], [1.011, 2.045, 18.955], [3.521, 2.091, 21.54], [7.332, 2.098, 23.082], [7.653, 0.348, 21.265], [5.088, 3.535, 18.931], [7.329, 9.098, 23.078], [3.52, 5.594, 21.539], [4.979, 0.339, 18.89], [2.401, 7.342, 21.252], [8.771, 9.097, 21.558], [6.197, 10.317, 17.198], [2.767, 7.078, 12.805], [3.692, 2.043, 19.418], [4.928, 0.345, 21.058], [10.149, 2.088, 23.028], [10.18, 0.335, 21.073], [10.352, 7.234, 19.012], [7.66, 9.004, 17.908], [4.114, 9.315, 15.185], [1.701, 2.411, 11.904], [1.1, 4.216, 15.039], [7.451, 5.934, 15.517], [7.097, 3.85, 13.982], [2.634, 9.444, 13.265], [0.24, 6.174, 12.473], [2.834, 2.457, 15.268], [7.773, 2.192, 17.379], [6.678, 10.506, 13.414], [8.732, 3.488, 10.898], [8.89, 10.627, 17.456], [5.446, 1.661, 15.294], [4.288, 6.388, 14.711], [6.707, 7.121, 18.027], [0.399, 1.868, 15.98], [10.039, 9.284, 15.898]]}, "run_times": ["melt and quench of 2 cells with the learned potential PET-MAD, 64 runs (161 atoms): 1,942 to 5,912 s each on 4 vCPUs (AMD EPYC, Intel Xeon).", "r²SCAN relaxation, 128 runs (161 atoms): 113 to 760 s each on 16 vCPUs (AMD EPYC, Intel Xeon).", "HSE06 single point, 4 runs (161 atoms): 579 to 783 s each on 16 vCPUs (AMD EPYC, Intel Xeon)."]}